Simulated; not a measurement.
{"formula": "Li5Zr3S8", "space_group": "R-3m", "property": "optical response and colour of a metal", "method": {"name": "r²SCAN", "program": "dft", "known_error": "In our tests on 21 metals, its reflectance near 633 nm missed the measured one by 4 percentage points in the median, but by 19 to 28 in copper, TiN and AuAl₂, and in an earlier test by 38 in VN."}, "notes": ["The spectrum is that of independent particles, without local fields or spin–orbit coupling. The free electrons' damping isn't calculated, but taken as 0.1 eV. The transitions between bands are smeared by 0.1 eV, and their lifetimes, which would smooth peaks and dips, are left out.", "A reflectance is a flat surface's at normal incidence, and the colour is that of its mirror reflection in daylight. They and ε are means over polarisations. The film is free-standing and has that mean ε, and the sunlight is AM1.5G. The sphere is far smaller than the wavelength, and a value for a range is a mean over photon energy.", "The lowest plasmon is taken as the first energy at which ε₁ rises through zero with an ε₂ under 2, or under 5 if that zero is sharp. The strongest peak of energy loss can lie far higher."], "values": {"unscreened_plasma_energy_of_free_electrons_eV": 2.38, "least_unscreened_plasma_energy_over_polarisations_eV": 1.69, "polarisation_of_plasmon_and_onset": "across c", "lowest_plasmon_eV": 0.98, "interband_onset_eV": null, "width_of_clear_window_above_plasmon_eV": 0.2, "reflectance_percent": {"450 nm": 29, "550 nm": 22, "633 nm": 21, "650 nm": 20}, "permittivity_at_633_nm": {"ε1": 7.0, "ε2": 0.88}, "interband_ε2": {"0.5 eV": 0.81, "0.75 eV": 0.16, "1 eV": 0.08, "1.25 eV": 0.95, "1.5 eV": 0.35, "2 eV": 0.91, "3 eV": 4.3, "5 eV": 5.9}, "colour_CIELAB": {"L*": 54, "a*": 2, "b*": -10, "C*": 11}, "sunlight_absorbed_by_an_opaque_piece_percent": 76, "daylight_through_a_10_nm_film_percent": 80, "width_of_hyperbolic_range_eV": 0.22, "absorption_of_a_small_sphere_in_water_um2_per_um3": {"400 to 700 nm": 3.2, "700 to 1350 nm": 2.5}, "mean_interband_ε2_from_800_to_2500_nm": 0.4}, "structure": {"cell": {"a": 7.348, "c": 18.253}, "sites": [["Li", "3a", 0, 0, 0], ["Li", "3b", 0, 0, 0.5], ["Li", "9d", 0.5, 0, 0.5], ["Zr", "9e", 0.5, 0, 0], ["S", "6c", 0, 0, 0.2504], ["S", "18h", 0.164, 0.836, 0.5861]], "relaxed_in": "r²SCAN", "starting_structure": "a calculated one from the Alexandria database"}, "ground_state": {"method": "r²SCAN", "program": "dft", "energy_above_hull_meV_per_atom": 15, "magnetic_order": "none"}, "notes_on_the_results": {"notes": ["The free electrons' plasma energy is 2.38 eV (2.7 across c and 1.7 along c). The plasmon is given for light polarised across c, where the crystal conducts best. With the transitions between bands, the lowest plasmon lies at 0.98 eV, where that polarisation's ε₁ rises through zero and ε₂, with the free electrons' part, is 0.83. By axis, the lowest plasmons are: 0.98 eV across c and 0.66 eV along c.", "Up to 8 eV, the mean ε₂ of the transitions between bands has local peaks of 0.95 at 1.3 eV, 10 at 3.4 eV and 8.9 at 6.0 eV. For light polarised across c, the ε₂ of the transitions between bands is already over 1 at 0.3 eV, the lowest energy that is looked at, so no onset is given. But it falls under 1 higher up. Counting only energies below 5 eV, it stays there longest from 0.52 eV, and that stretch ends at 1.19 eV. It stays under 1 from the plasmon up to 1.19 eV, which is a clear window of 0.20 eV.", "Between 0.5 and 5 eV, a small sphere of it in water absorbs with its most prominent peak at 0.84 eV, where its cross-section for each volume is 45 μm² per μm³ and ε is −3.3 + 1.3i for the polarisation that absorbs most. The sphere's plasmon needs ε₁ near −3.5 and a small ε₂.", "From 0.71 eV to 0.93 eV the crystal is hyperbolic: ε₁ is negative for one polarisation and positive for another, and in both larger in size than ε₂. The loss matters least at 0.79 eV, where ε is −4.8 + 1.6i across c and 2.1 + 0.62i along c. Its lower end is set by the positive ε₁, and just beyond it ε is 0.77 + 0.89i along c. Its upper end is set by the negative ε₁, and just beyond it ε is −0.89 + 0.94i across c."]}, "run_times": {"this_property": ["r²SCAN single point with independent-particle optics (16 atoms, 6×6×6 k-mesh, 151 bands, k·p interpolation between the k-points): 99 s on 4 vCPUs (Intel Xeon)."]}}